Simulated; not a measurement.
{"formula": "TlInS2", "space_group": "P6_3/mmc", "property": "refractive index and optical absorption", "method": {"name": "r²SCAN by independent particles, moved to HSE06's gap, without excitons, local fields, phonons or spin–orbit coupling", "program": "dft", "known_error": "In our tests on 54 crystals with direct gaps over 1.2 eV, it missed the refractive index measured below the gap by 3% on average, while Abbe numbers were about a quarter too high, and absorption near the edge was often only half the measured."}, "notes": ["If p, d or f levels of Tl form a band edge, spin–orbit coupling mixes them, which can shrink the spread between polarisations.", "The remaining notes are on the crystal's structure and ground state.", "The measured crystal that matches it was made under high pressure, and may be only metastable at normal pressure.", "With spin–orbit coupling a gap in r²SCAN is usually too narrow, so it needn't be nearer the real one than the gap without."], "caution": "Some of these results are doubtful; see the notes after them.", "structure": {"cell": {"a": 3.862, "c": 14.964}, "sites": [["Tl", "2c", "1/3", "2/3", 0.25], ["In", "2a", 0, 0, 0], ["S", "4f", "1/3", "2/3", 0.5961]], "relaxed_in": "r²SCAN", "starting_structure": "a measured one from the Crystallography Open Database"}, "values": {"refractive_index_at_long_wavelengths": 2.93, "electronic_permittivity": 8.59, "refractive_index_at_589_nm": 3.38, "refractive_index_at_589_nm_by_polarisation": {"across c": 3.18, "along c": 3.74}, "birefringence_at_long_wavelengths": 0.286, "birefringence_at_589_nm": 0.557, "abbe_number": null, "onset_of_direct_absorption_at_1_per_μm_eV": 2.03, "onset_above_band_gap_eV": 1.07, "onset_of_direct_absorption_at_10_per_μm_eV": 2.73, "direct_absorption_at_589_nm_per_μm": 1.4, "efficiency_of_an_ideal_solar_cell_0.5_μm_thick_by_direct_absorption_percent": 7.6}, "measured": ["Measured on TlInS2 (C2/c): electronic permittivity 6.55 (in the basal plane, 300 K, Wemple-DiDomenico fit to the visible and near-infrared index).", "Measured on TlInS2 (C2/c): refractive index 2.56 (in the basal plane, 300 K, Wemple-DiDomenico fit to the index from reflection and transmission).", "Measured on TlInS2 (C2/c): refractive index 2.58 (at 1100 nm, in the basal plane, 300 K, reflection and transmission).", "Measured on TlInS2 (C2/c): refractive index 2.7 (at 700 nm, in the basal plane, 300 K, reflection and transmission)."], "ground_state": {"method": "r²SCAN", "program": "dft", "energy_above_hull_meV_per_atom": 0, "magnetic_order": "none"}, "notes_on_the_results": {"notes": ["Every transition is moved up by 0.26 eV, which makes the least direct gap 1.97 eV, as in HSE06. The band gap in HSE06 is 0.97 eV, and without phonons nothing is absorbed between the two.", "The transition across r²SCAN's least direct gap, at Γ, is allowed: its Kane energy 2|p|²/m is 3.97 eV, as a mean over polarisations (0.00 across c and 12 along c).", "Some polarisation reaches 1 per μm at 2.00 eV, and at 2.29 eV all of them do, a spread of 0.30 eV. By axis, it is first reached at 2.29 eV across c and 2.00 eV along c.", "Up to 9 eV, the mean ε₂, smoothed, has peaks of 11 at 3.6 eV and 13 at 4.7 eV.", "Light of 589 nm lies above the direct gap, so the index there is the real part of a complex one, which we haven't tested and which can change fast with the wavelength. The mean index rises by 0.4750 from 656 to 486 nm, for an Abbe number of 5.0, which doesn't count, since the crystal absorbs at or near those wavelengths.", "Sunlight (AM1.5G) offers 50.0 mA/cm² above the band gap of 0.97 eV, of which a film 500 nm thick on a mirror, with no reflection at its front, absorbs 12.9 by direct transitions. With only the radiative loss of a perfect absorber with that gap, a film's efficiency would be 7.6%. With so indirect a gap a real film also absorbs with a phonon's help, as silicon does, and could be far more efficient.", "Spin–orbit coupling, which is left out, narrows the least direct gap by 0.06 eV, and may move the onsets by as much.", "The onsets share the error of HSE06's gap. In our tests on 27 semiconductors to which it gave under 1 eV, HSE06 missed the measured gap by 0.2 eV on average.", "The remaining notes are on the crystal's structure and ground state.", "Without spin–orbit coupling, a narrow gap in r²SCAN of a compound of Sb, Te, Hg or Tl can be too wide as well as too narrow."]}, "run_times": {"this_property": ["HSE06 single point with band energies (8 atoms, 98 k-points, bands at 5 k-points): 20 s on 16 vCPUs (AMD EPYC).", "r²SCAN single point with independent-particle optics, 2 runs (8 atoms, 243 k-points): 9 s (1 k-point for the optics, 15 empty bands) and 2.9 min (36 empty bands) on 4 vCPUs (AMD EPYC).", "Together these used 17 vCPU-minutes."]}}